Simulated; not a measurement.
{"material": "amorphous SiO₂/largely crystalline HfO₂ with an oxide layer of 75% B and 25% Ga", "family": "dipole layers between amorphous silica and largely crystalline hafnia", "design": {"dopant": "B", "codopant": "Ga", "share": 25}, "added_cations_1e14_per_cm2": {"B": 5.44, "Ga": 1.81}, "method": "Learned potentials made this structure. NEP89 quenched the two films, and PET-MAD relaxed them, and then, with every mass set to 25 u, melted the middle of the stack at 5000 K, held it at 3200 K for 4.5 ps, cooled it to 1400 K in 9 ps and then to 100 K, and relaxed it. r²SCAN at 500 eV (PAW, Γ point, dipole correction) then relaxed it for up to 12 steps, towards 0.12 eV/Å. Atoms tagged 0 stayed where the potentials put them, and those tagged 2 moved as one body. The undoped stacks' and crystalline oxides' values were calculated beforehand in the DFT code, with the same PAW files. A threshold shift is the vacuum step of a blank, which is the same stack with a layer of HfO₂, less this stack's.", "check_against_measurements": "This method missed its check: for six elements, differences between mean shifts were 0.32 V off, where 0.25 was allowed and predicting no change gives 0.44. That supports a large change's direction, and not its size. The other quantities are unchecked. No measured shift was compared for B. No measured shift was compared for Ga.", "limits": "There is no silicon channel, gate metal or fixed charge, and the layer was put at the interface by hand. The potentials have no explicit long-range electrostatics. PET-MAD's energies favour large dipoles more than r²SCAN's do, so it probably exaggerates differences between layers. The slab's free faces can set its gap. The melt's height is fixed by an assumed volume for each oxide, which the added thickness mostly repeats.", "note": "This is one small glass. Its step scatters from glass to glass by 0.6 to 1.2 V, depending on the layer, so only the mean of many is a prediction. A state's shares are as the DFT code divides it among the atoms, and another division would give other shares.", "zero_of_the_shifts": "The blank only adds HfO₂ to HfO₂, which should shift nothing, yet its vacuum step lies 0.26 ± 0.05 V from that of the stack with no layer, for an unknown cause. So the zero of these shifts is unsure by about that much, and those from the blank were mostly more negative than the measured ones.", "threshold_shift_of_all_cells_V": {"mean": 0.026, "standard_error": 0.08, "cells": 128, "mean_from_the_stack_with_no_layer": 0.29}, "r2SCAN": {"vacuum_step_hafnia_less_silica_eV": -1.361, "slab_gap_eV": 4.355, "highest_filled_state_shares": {"O": 0.94, "Si": 0.0, "Hf": 0.05, "B": 0.01, "Ga": 0.0}, "lowest_empty_state_shares": {"O": 0.4, "Si": 0.0, "Hf": 0.6, "B": 0.0, "Ga": 0.01}, "threshold_shift_V": -0.028, "largest_force_left_eV_per_angstrom": 0.075, "dopants": {"B": {"effective_coordination_number": 2.95, "oxygen_bond_angstrom": 1.375, "share_of_its_oxygens_on_Si": 0.19, "share_of_its_oxygens_on_Hf": 0.62}, "Ga": {"effective_coordination_number": 3.9, "oxygen_bond_angstrom": 1.843, "share_of_its_oxygens_on_Si": 0.12, "share_of_its_oxygens_on_Hf": 0.62}}, "Si_O_Si_bridges": 43, "oxygens_on_one_Si": 10, "O_O_bonds": 0}, "structure_from_the_learned_potentials": {"cell_angstrom": [10.5, 10.5, 29.0], "elements": "O O O Si O O Si Si O O O O O O Si O O Si Si O O O Si O O Si Si Si Si O O O Si Si O O O O O O O O O Si O Si O O O O O O Si Si Si O Si O Si O Si O O Si O Si Si O O O O O O O Hf O O O Hf O O O Hf O O O O Hf Hf Hf O Hf Hf Hf O Hf Hf O Hf O Hf Hf O O O Hf Hf O O O O O Hf O O O Hf O O O Hf Hf O Hf O Hf Hf O O O O O O O O O Hf O O O O O O O B O B O O O B O Ga O B O B O O O O O Ga B", "tags": "00101011101100111000011000001111010101111000110011001100011111110000110021212221121112122211212111211121221221111212221222212111111222112222121211111111111111111111", "positions_angstrom": [[1.993, 1.491, 9.084], [4.124, 2.274, 7.688], [10.394, 8.96, 12.865], [9.264, 4.665, 6.163], [8.681, 8.684, 10.09], [5.684, 2.677, 5.656], [5.008, 9.651, 9.69], [3.808, 4.116, 11.264], [8.143, 0.657, 10.572], [8.797, 4.752, 7.718], [7.06, 9.273, 12.008], [0.85, 5.672, 9.737], [2.145, 7.383, 8.148], [10.11, 0.345, 8.84], [6.788, 5.112, 11.125], [2.339, 8.158, 12.575], [3.673, 3.696, 9.718], [0.971, 0.713, 8.077], [4.201, 2.12, 6.082], [4.209, 0.537, 5.72], [8.827, 8.846, 6.173], [3.454, 2.755, 12.013], [8.737, 10.19, 9.414], [0.707, 1.694, 6.794], [6.186, 9.282, 6.152], [2.077, 8.446, 6.915], [9.853, 7.606, 6.483], [4.667, 9.713, 6.54], [6.427, 1.963, 14.329], [4.889, 8.065, 13.038], [7.952, 4.259, 11.929], [6.818, 4.72, 9.537], [0.854, 7.152, 9.112], [9.206, 3.325, 11.405], [7.365, 2.613, 7.787], [5.272, 4.772, 11.616], [4.688, 10.034, 8.129], [3.827, 9.131, 10.691], [0.406, 6.434, 12.241], [0.847, 8.195, 10.382], [3.586, 10.41, 13.035], [10.065, 7.369, 8.109], [2.804, 2.816, 5.509], [7.881, 3.848, 8.704], [5.612, 0.436, 10.514], [6.063, 10.212, 16.592], [1.689, 9.894, 7.52], [1.978, 3.761, 7.786], [0.196, 3.943, 11.545], [7.218, 6.671, 11.302], [3.549, 8.567, 6.24], [7.71, 10.076, 8.176], [3.724, 8.938, 12.329], [1.043, 5.281, 11.3], [2.926, 2.761, 8.655], [8.186, 3.61, 5.49], [1.425, 3.113, 6.4], [6.091, 8.425, 9.697], [6.873, 0.348, 11.558], [6.698, 1.292, 12.832], [7.278, 8.197, 10.783], [9.333, 2.022, 12.387], [6.355, 0.776, 15.428], [0.852, 7.981, 12.014], [9.304, 6.249, 5.746], [7.235, 2.443, 6.164], [7.643, 9.903, 6.566], [7.726, 0.898, 5.874], [8.883, 3.166, 9.826], [3.034, 1.244, 15.727], [0.268, 4.088, 5.83], [0.856, 7.983, 5.931], [8.244, 4.814, 23.457], [3.88, 6.355, 17.831], [1.699, 3.062, 23.081], [2.623, 5.165, 11.631], [8.241, 1.315, 23.453], [0.228, 10.063, 21.696], [9.614, 8.312, 21.983], [1.51, 1.347, 19.68], [9.089, 5.213, 16.495], [0.226, 3.064, 21.694], [5.864, 7.317, 14.602], [9.835, 0.361, 14.066], [0.989, 6.445, 17.776], [2.951, 10.07, 21.498], [2.626, 7.932, 16.492], [1.7, 10.063, 23.084], [1.7, 6.561, 23.077], [6.951, 6.562, 23.085], [9.097, 1.273, 19.782], [2.873, 3.024, 19.402], [4.366, 8.314, 21.98], [3.04, 10.031, 19.424], [2.994, 8.315, 23.45], [0.693, 8.386, 17.183], [7.912, 6.798, 19.439], [3.98, 8.319, 19.872], [6.947, 3.062, 23.082], [9.38, 8.222, 19.937], [8.038, 3.236, 19.373], [3.256, 1.735, 13.617], [0.551, 1.314, 23.51], [7.358, 6.03, 14.456], [2.994, 4.812, 23.448], [9.614, 1.313, 21.982], [0.154, 1.293, 18.29], [5.803, 8.316, 23.51], [5.476, 3.062, 21.692], [6.846, 8.365, 19.516], [2.097, 0.004, 17.487], [8.962, 7.32, 17.555], [8.243, 9.808, 19.3], [2.953, 6.564, 21.494], [4.374, 6.51, 15.568], [5.478, 6.564, 21.695], [4.361, 1.312, 21.982], [0.553, 4.815, 23.507], [7.545, 3.024, 14.722], [8.202, 10.063, 21.499], [6.949, 10.063, 23.082], [9.612, 4.813, 21.982], [8.244, 8.313, 23.455], [5.511, 4.757, 18.274], [0.553, 8.31, 23.508], [2.568, 6.71, 19.352], [0.169, 4.651, 18.074], [10.255, 4.058, 14.446], [3.947, 3.463, 17.614], [9.934, 9.97, 17.952], [6.858, 4.993, 19.779], [8.201, 6.563, 21.499], [0.228, 6.562, 21.688], [5.802, 4.813, 23.507], [4.063, 1.314, 19.82], [1.41, 2.963, 17.552], [4.365, 4.812, 21.978], [5.8, 1.312, 23.508], [2.947, 3.058, 21.495], [2.993, 1.314, 23.458], [4.192, 4.683, 19.86], [8.198, 3.066, 21.498], [1.605, 8.512, 19.112], [5.48, 10.064, 21.689], [10.132, 1.451, 13.318], [7.026, 10.46, 17.844], [3.589, 6.985, 16.589], [0.892, 2.063, 13.622], [9.398, 4.893, 19.642], [7.019, 6.044, 17.454], [0.845, 3.34, 14.274], [9.464, 2.924, 17.942], [2.81, 3.046, 16.303], [4.915, 2.552, 14.278], [10.321, 9.546, 14.125], [6.196, 8.754, 15.889], [8.327, 6.237, 17.014], [0.156, 8.957, 15.29], [2.171, 3.61, 14.693], [4.426, 10.333, 17.149], [1.648, 4.73, 19.494], [6.541, 3.075, 18.169], [8.453, 4.576, 14.798], [3.208, 0.312, 16.72]]}, "structure_after_r2SCAN": {"cell_angstrom": [10.5, 10.5, 29.0], "elements": "O O O Si O O Si Si O O O O O O Si O O Si Si O O O Si O O Si Si Si Si O O O Si Si O O O O O O O O O Si O Si O O O O O O Si Si Si O Si O Si O Si O O Si O Si Si O O O O O O O Hf O O O Hf O O O Hf O O O O Hf Hf Hf O Hf Hf Hf O Hf Hf O Hf O Hf Hf O O O Hf Hf O O O O O Hf O O O Hf O O O Hf Hf O Hf O Hf Hf O O O O O O O O O Hf O O O O O O O B O B O O O B O Ga O B O B O O O O O Ga B", "tags": "00101011101100111000011000001111010101111000110011001100011111110000110021212221121112122211212111211121221221111212221222212111111222112222121211111111111111111111", "positions_angstrom": [[1.993, 1.491, 9.084], [4.124, 2.274, 7.688], [10.229, 8.997, 12.708], [9.264, 4.665, 6.163], [8.661, 8.691, 10.086], [5.684, 2.677, 5.656], [4.968, 9.617, 9.67], [3.773, 4.147, 11.228], [8.087, 0.663, 10.546], [8.797, 4.752, 7.718], [7.016, 9.281, 11.986], [0.83, 5.673, 9.737], [2.145, 7.383, 8.148], [10.11, 0.345, 8.84], [6.758, 5.127, 11.114], [2.22, 8.263, 12.575], [3.67, 3.748, 9.677], [0.971, 0.713, 8.077], [4.201, 2.12, 6.082], [4.209, 0.537, 5.72], [8.827, 8.846, 6.173], [3.375, 2.764, 11.914], [8.727, 10.198, 9.412], [0.707, 1.694, 6.794], [6.186, 9.282, 6.152], [2.077, 8.446, 6.915], [9.853, 7.606, 6.483], [4.667, 9.713, 6.54], [6.227, 1.917, 14.261], [4.79, 8.019, 12.898], [7.921, 4.282, 11.933], [6.809, 4.714, 9.534], [0.854, 7.152, 9.112], [9.174, 3.355, 11.394], [7.365, 2.613, 7.787], [5.241, 4.784, 11.603], [4.688, 10.034, 8.129], [3.739, 9.09, 10.601], [0.361, 6.459, 12.222], [0.821, 8.213, 10.348], [3.589, 10.426, 12.908], [10.065, 7.369, 8.109], [2.804, 2.816, 5.509], [7.881, 3.848, 8.704], [5.546, 0.406, 10.486], [5.735, 10.122, 16.443], [1.689, 9.894, 7.52], [1.978, 3.761, 7.786], [0.172, 3.956, 11.558], [7.207, 6.675, 11.278], [3.549, 8.567, 6.24], [7.71, 10.076, 8.176], [3.64, 8.939, 12.237], [1.015, 5.301, 11.302], [2.926, 2.761, 8.655], [8.186, 3.61, 5.49], [1.425, 3.113, 6.4], [6.057, 8.401, 9.69], [6.81, 0.346, 11.52], [6.566, 1.312, 12.762], [7.254, 8.204, 10.769], [9.213, 2.031, 12.334], [6.076, 0.676, 15.285], [0.763, 8.012, 11.97], [9.304, 6.249, 5.746], [7.235, 2.443, 6.164], [7.643, 9.903, 6.566], [7.726, 0.898, 5.874], [8.885, 3.181, 9.82], [2.761, 1.167, 15.532], [0.268, 4.088, 5.83], [0.856, 7.983, 5.931], [7.885, 4.693, 23.223], [3.515, 6.226, 17.595], [1.341, 2.94, 22.847], [2.597, 5.198, 11.624], [7.882, 1.194, 23.219], [-0.131, 9.942, 21.462], [9.256, 8.191, 21.748], [1.165, 1.248, 19.457], [8.825, 5.15, 16.326], [-0.133, 2.943, 21.46], [5.631, 7.214, 14.499], [9.659, 0.345, 13.979], [0.632, 6.334, 17.612], [2.592, 9.948, 21.264], [2.257, 7.819, 16.295], [1.341, 9.941, 22.849], [1.342, 6.44, 22.843], [6.592, 6.441, 22.851], [8.769, 1.166, 19.557], [2.544, 2.909, 19.183], [4.007, 8.193, 21.745], [2.708, 9.907, 19.186], [2.636, 8.193, 23.215], [0.298, 8.255, 17.007], [7.583, 6.684, 19.208], [3.636, 8.194, 19.629], [6.588, 2.941, 22.848], [9.054, 8.097, 19.694], [7.698, 3.118, 19.128], [3.114, 1.706, 13.477], [0.192, 1.192, 23.275], [7.136, 5.944, 14.303], [2.636, 4.691, 23.214], [9.255, 1.191, 21.748], [-0.171, 1.184, 18.062], [5.444, 8.195, 23.276], [5.117, 2.94, 21.457], [6.518, 8.24, 19.3], [1.764, -0.073, 17.262], [8.626, 7.297, 17.289], [7.914, 9.7, 19.091], [2.594, 6.443, 21.259], [4.057, 6.459, 15.352], [5.12, 6.443, 21.461], [4.003, 1.191, 21.748], [0.194, 4.694, 23.273], [7.361, 2.937, 14.703], [7.843, 9.942, 21.264], [6.59, 9.942, 22.848], [9.253, 4.692, 21.748], [7.886, 8.191, 23.221], [5.186, 4.676, 18.052], [0.194, 8.189, 23.274], [2.217, 6.592, 19.126], [-0.156, 4.525, 17.86], [10.068, 3.985, 14.328], [3.651, 3.347, 17.435], [9.591, 9.873, 17.742], [6.511, 4.888, 19.547], [7.842, 6.442, 21.265], [-0.13, 6.441, 21.454], [5.443, 4.691, 23.272], [3.724, 1.192, 19.587], [1.097, 2.852, 17.318], [4.006, 4.691, 21.743], [5.441, 1.191, 23.274], [2.588, 2.937, 21.26], [2.634, 1.193, 23.223], [3.852, 4.582, 19.636], [7.839, 2.945, 21.264], [1.264, 8.417, 18.898], [5.122, 9.942, 21.455], [10.0, 1.423, 13.242], [6.646, 10.411, 17.724], [3.234, 6.893, 16.37], [0.764, 2.01, 13.518], [9.052, 4.769, 19.413], [6.715, 5.961, 17.21], [0.682, 3.312, 14.129], [9.136, 2.812, 17.713], [2.53, 2.959, 16.124], [4.728, 2.546, 14.212], [10.083, 9.512, 13.987], [5.92, 8.66, 15.771], [8.025, 6.181, 16.779], [-0.191, 8.839, 15.122], [1.988, 3.627, 14.535], [4.09, 10.204, 16.946], [1.306, 4.598, 19.283], [6.225, 3.006, 17.897], [8.244, 4.496, 14.627], [2.884, 0.214, 16.513]]}, "run_times": ["melt and quench of 2 cells with the learned potential PET-MAD, 64 runs (164 atoms): 2,203 to 5,410 s each on 4 vCPUs (AMD EPYC, Intel Xeon).", "r²SCAN relaxation, 128 runs (164 atoms): 99 to 746 s each on 16 vCPUs (AMD EPYC, Intel Xeon).", "HSE06 single point, 4 runs (164 atoms): 382 to 985 s each on 16 vCPUs (AMD EPYC, Intel Xeon)."]}